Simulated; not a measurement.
{"formula": "Ta3Rh", "space_group": "Pm-3n", "property": "electric field gradients and quadrupole couplings", "method": {"name": "r²SCAN", "program": "dft", "known_error": "In our tests on 74 crystals, 83 quadrupole couplings of various elements lay typically 10% from the measured ones, and within 25% four times in five, though small ones can be far off."}, "notes": ["The gradients are for atoms at rest. Vzz is the tensor's principal value of largest size. A coupling is the size of eQVzz/h, for the isotope's tabulated quadrupole moment Q (Stone, IAEA, INDC(NDS)-0833, 2021).", "Spin–orbit coupling is left out, which can move the gradients at and beside Ta. In our tests it moved some heavy elements' by next to nothing, and Bi's in Bi₂Se₃ by over half."], "values": {"sites": {"Ta": {"Vzz_1e21_V_per_m2": 17.9, "asymmetry": 0.0, "Vzz_axis": "along ⟨100⟩ (towards a neighbouring Ta)", "isotope": "181Ta", "quadrupole_coupling_size_MHz": 1372, "highest_NQR_line_MHz": 294}, "Rh": {"Vzz_1e21_V_per_m2": 0.0}}}, "structure": {"cell": {"a": 5.138}, "sites": [["Ta", "6c", 0.25, 0, 0.5], ["Rh", "2a", 0, 0, 0]], "relaxed_in": "r²SCAN", "starting_structure": "a calculated one, made by putting other elements into a structure from the Materials Project or the Crystallography Open Database and relaxing it with the learned potential PET-OMat"}, "ground_state": {"method": "r²SCAN", "program": "dft", "energy_above_hull_meV_per_atom": 0, "magnetic_order": "none"}, "notes_on_the_results": {"notes": ["Among the atoms of Ta, Vzz lies along 3 different directions.", "By Löwdin's projections, Ta's d orbitals hold 4.08 electrons, and dxy + dx²−y² − (dxz + dyz)/2 − dz² is −0.39, with z along the axis of Vzz. These counts move charge from anions to cations, so they compare only between sites with like neighbours, and to about 0.03 electron. A positive imbalance makes Vzz more positive, but uneven p orbitals, which aren't counted, often outweigh it."]}, "run_times": {"this_property": ["r²SCAN single point with electric field gradients, 2 runs (8 atoms): 8 s (1,372 k-points) and 13 s (2,916 k-points) on 4 vCPUs (AMD EPYC).", "r²SCAN single point (8 atoms, 686 k-points): 8 s on 4 vCPUs (AMD EPYC).", "Together these used 1.9 vCPU-minutes."]}}